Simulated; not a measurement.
{"kind": "the pinning of a ferroelectric domain wall by a point defect", "material": "Hf₀.₅Zr₀.₅O₂ (ordered, in planes that alternate along c)", "phase": "the polar orthorhombic phase (Pca2₁), with its long axis a, its polar and spacer layers of oxygen stacked along b, and its polar axis c. Its non-polar parent is taken as the cubic fluorite", "condition": "on its own relaxed lattice", "wall": "180° wall on (100), with the tetragonal pattern reversed and the polar layers in register", "domains": "B is A under the operation (a,b,−c) about a cation's site of the cubic fluorite. The tetragonal pattern is the oxygen columns' alternating shift along a.", "route": "As the wall moves, the threefold oxygens pass through the cations' plane, into the next tetrahedron along c.", "defect": "W in place of Hf, with a charge of +2", "site": "at (0, 0, 0) of the non-polar parent's cell", "method": "Plane-wave PAW DFT at 0 K, with no applied field and no zero-point energy, in our DFT code, whose builds are named with the runs below. The main method is r²SCAN+rVV10, on whose forces the structures were relaxed. The periodic cell has 192 sites and two walls, and is 42 Å long. Its vectors are held at the clean cell's, midway through a step. The defect repeats every 7.1 Å along the wall, one to 51 Å², and every energy is for that area. A uniform background balances its charge, with no correction. Its images make a charged sheet, whose field can attract a wall that is more polarisable than a domain. One wall was put at 6 places, 2.6 Å apart. At each, the defect began on its own site, wherever the switching had carried that, and its diffusion wasn't searched. Deep in a domain the defect lies 11.8 Å or more from either wall. Each time DFT relaxed it, the learned potential PET-MAD then relaxed 11 shaken copies, and DFT tried the lowest other forms that it found, and those from the wall's other places, if any. PET-MAD also relaxed up to 10 starts each time with one nearby oxygen moved by about 1 Å. DFT tried up to three low forms from those, and any like forms from the other places, short of a hop, which lowered none of the structures. A wall's stated distance leaves out any slide or lean of under a fifth of a step. At its lowest place, the host's moves and any empty site count from a clean cell whose wall lies only about there, which can shift them by 0.1 Å or more. A climbing elastic band joins each place to the next. It began on the clean wall's path, and on another too where PET-MAD found a lower one from other orders of the moving rows. The values in r²SCAN, PBEsol, LDA and HSE06 are single points on the main method's structures, stretched to each one's own lattice, which tend to agree better than separate relaxations would. Our DFT code's energies are on a shifted 2×2×1 k-mesh, at a cutoff of 540 eV (510 in HSE06). Its search for lower electronic states was on for each of those points, which were closed shells, without spin.", "numerical_checks": "For 55 cases in AlN, GaN and ZnO, a cell of 1.5 or 2 times the area, with longer columns, changed 54 bindings by 0.012 eV on average (7% of their mean size, and 0.15 eV at most, though some under 0.04 eV rose by half or more), and one by 0.22 eV, or 46% (GaN's N vacancy with a charge of +3, which took another form in the wider cell). But the barrier through the defect, less the clean wall's, fell in 46 of the 47 that have one, on average by about 100% of its mean size, and in nine enough to change its sign. For three defects in PbTiO₃, at 2.25 times the area, those two changes were 27% and 87%. For six at HfO₂'s Pbca wall, at twice the area, they were 7% and 104%, and for a charged vacancy the second changed sign. At another of HfO₂'s (010) walls three bindings fell by 8 to 38%, most for a charged vacancy that had held the wall partway through a step. So barriers, and such bindings, hold only for the cell that is named. Other walls of fluorites, and the niobates, hadn't been compared so. In 16 cases VASP's bindings on the same structures differed by 4% on average. Three times as many shaken copies changed none of 15 defects in AlN, HfO₂ and PbTiO₃ by over 1 meV, but shakes can miss a lower form altogether. Only fluorites can have had such starts, and the method says if they did. ", "series": ["The 180° wall on (100), with the tetragonal pattern reversed and the polar layers in register, moving so that the threefold oxygens pass through the cations' plane, into the next tetrahedron along c, in Hf₀.₅Zr₀.₅O₂ (ordered, in planes that alternate along c), on its own relaxed lattice, with a defect at (0, 0, 0) of the non-polar parent's cell, in a supercell of 192 sites, changing the defect", "The 180° wall on (100), with the tetragonal pattern reversed and the polar layers in register, moving so that the threefold oxygens pass through the cations' plane, into the next tetrahedron along c, with W in place of a cation, with a charge of +2, at (0, 0, 0) of the non-polar parent's cell, in a supercell of 192 sites, changing the crystal"], "lab_check": "No measured wall energy, barrier or binding energy was found for HfO₂ or ZrO₂, so these values are unchecked. Of the first twelve 180° walls calculated in Hf₀.₅Zr₀.₅O₂, the main method's lowest is the one that is locally Pbca, which is the one that has been imaged (PMC8814215). That is a weak test, since earlier calculations agree. A preprint's line scans find more La at two of HfO₂'s walls than in the domains (arXiv:2603.15041), and our mark, set beforehand, was that La paired with a vacancy binds by over 0.05 eV at more than half of the walls. It does so at four of the six that were calculated, one of them by only 0.07 eV, and the other two give no binding, since the vacancy hops. That too is weak, as it tests only a sign, and our rule for telling a hop was settled after those runs.", "frame": "The wall lies in the xy plane, with the domain A above it and B below, and a step moves it upwards, so that B grows. From the non-polar parent, A's cations are shifted against its anions towards +x, and B's towards −x, and at a 90° wall both towards +z as well. A row is a line of atoms along x.", "meanings": "The binding energy is how far the lowest of the wall's places lies below the defect deep in the domain that it prefers. It's about zero or negative for a defect that repels the wall. The highest climb is the largest rise from any place to a later one as the wall passes, where steps beyond those calculated are taken to have the clean barrier.", "binding_energy_eV": {"r²SCAN+rVV10": 0.164, "r²SCAN": 0.169, "PBEsol": 0.163, "LDA": 0.171, "HSE06": 0.17}, "energy_deep_in_B_less_that_deep_in_A_eV": {"r²SCAN+rVV10": -0.005, "r²SCAN": -0.006, "PBEsol": -0.008, "LDA": -0.006, "HSE06": -0.01}, "clean_wall's_barrier_eV": {"r²SCAN+rVV10": 0.112, "r²SCAN": 0.105, "PBEsol": 0.116, "LDA": 0.138, "HSE06": 0.106}, "barrier_of_the_step_through_the_defect_upwards_and_downwards_eV": {"r²SCAN+rVV10": [0.31, 0.219], "r²SCAN": [0.305, 0.218], "PBEsol": [0.294, 0.187], "LDA": [0.307, 0.186], "HSE06": [0.308, 0.222]}, "highest_climb_to_pass_the_defect_upwards_and_downwards_eV": {"r²SCAN+rVV10": [0.31, 0.281], "r²SCAN": [0.305, 0.28], "PBEsol": [0.294, 0.287], "LDA": [0.315, 0.315], "HSE06": [0.308, 0.286]}, "agreement": "The methods agree on the sign of the defect's binding energy to the wall, and span 5% of the largest value. The methods agree on the sign of the barrier of the step through the defect, as the mean of its two directions, less the clean wall's, and span 32% of the largest value. The methods agree on the sign of the highest climb to pass the defect, in the harder direction, less the clean wall's barrier, and span 13% of the largest value.", "as_the_wall_passes": {"states": ["defect deep in A", "wall 6.5 Å below the defect", "top of band 1", "wall 3.9 Å below the defect", "top of band 2", "wall 1.2 Å below the defect", "top of band 3", "wall 1.4 Å above the defect", "top of band 4", "wall 4.0 Å above the defect", "top of band 5", "wall 6.6 Å above the defect", "defect deep in B"], "energies_eV": {"r²SCAN+rVV10": [0.0, -0.02, 0.033, -0.025, 0.022, -0.169, 0.141, -0.078, 0.058, -0.006, 0.121, 0.017, -0.005], "r²SCAN": [0.0, -0.02, 0.028, -0.023, 0.016, -0.175, 0.13, -0.088, 0.046, -0.01, 0.115, 0.015, -0.006], "PBEsol": [0.0, -0.021, 0.038, -0.029, 0.017, -0.17, 0.124, -0.064, 0.054, -0.005, 0.121, 0.017, -0.008], "LDA": [0.0, -0.021, 0.051, -0.036, 0.02, -0.176, 0.131, -0.056, 0.07, -0.002, 0.138, 0.019, -0.006], "HSE06": [0.0, -0.022, 0.038, -0.022, 0.031, -0.18, 0.128, -0.094, 0.033, -0.01, 0.118, 0.018, -0.01]}}, "in_r²SCAN+rVV10": {"clean_wall_energy_mJ_per_m2": 250, "single_domain": {"lattice_Å": {"a": 5.251, "b": 5.039, "c": 5.063}, "change_of_polarisation_as_the_wall_passes_by_Berry_phases_µC_per_cm2": 134.4}, "deep_in_A": {"W in place of Hf": {"distances_to_the_nearest_counter_ions_Å": [1.83, 1.97, 1.97, 1.99, 2.0, 2.1, 2.17, 3.36], "Bader_charge": 3.15}, "furthest_move_of_a_host_atom": "O, by 0.20 Å"}, "deep_in_B": {"W in place of Hf": {"distances_to_the_nearest_counter_ions_Å": [1.83, 1.97, 1.97, 1.99, 2.0, 2.1, 2.18, 3.36], "Bader_charge": 3.15}, "furthest_move_of_a_host_atom": "O, by 0.20 Å"}, "at_the_lowest_of_the_wall's_places": {"W in place of Hf": {"distances_to_the_nearest_counter_ions_Å": [1.81, 1.92, 1.98, 2.05, 2.07, 2.07, 2.12, 3.21], "Bader_charge": 3.14}, "furthest_move_of_a_host_atom": "O, by 0.22 Å"}}, "from_the_last_filled_level_to_the_first_empty_one_on_the_k-mesh_deep_in_A_deep_in_B_and_at_the_lowest_place_eV": {"about": "The charged sheet bends the bands across this cell, which can narrow these by 1 eV or more, and in a squat cell its images can widen them. So they're neither the crystal's gap nor a lone defect's level.", "r²SCAN+rVV10": [1.67, 1.43, 1.77], "HSE06": [2.57, 2.32, 2.64], "with_the_walls_and_no_defect": {"r²SCAN+rVV10": 4.36, "HSE06": 5.48}}, "structure_in_r²SCAN+rVV10": {"about": "The atoms within 3.9 Å of the defect at the lowest of the wall's places, in Å from it.", "atoms": ["W 0.000 0.000 0.000", "O 0.285 -1.616 -0.773", "O 0.505 -0.872 1.638", "O 1.272 0.704 -1.350", "O -1.133 0.978 -1.400", "O 1.196 1.346 1.013", "O -1.852 -0.856 0.338", "O -1.200 1.312 1.157", "O 3.059 -0.886 0.426", "O 0.158 3.194 -0.758", "Zr -2.469 2.330 -0.316", "Zr 2.523 0.036 2.304", "Zr 2.432 2.384 -0.319", "Zr -2.536 0.039 2.306", "O -0.447 -0.984 -3.366", "Hf 0.163 2.340 -2.648", "Hf -0.002 2.392 2.633", "O 2.337 -1.898 -2.183", "Zr -2.631 -2.655 -0.319", "Zr 2.594 -2.709 -0.316", "Hf -0.021 -2.695 2.632", "Zr -2.394 -0.038 -2.974", "Hf 0.200 -2.750 -2.680"]}, "run_times": ["r²SCAN+rVV10 relaxation of the unit cell in our DFT code, with starts or steps proposed by the learned potential PET-MAD, and its Berry phases (12 atoms): 55 s on 8 vCPUs (AMD EPYC).", "r²SCAN+rVV10 relaxations and elastic bands of a clean wall in our DFT code, with starts or steps proposed by the learned potential PET-MAD and a rough term for long-range fields (96 atoms): 1,049 s on 16 vCPUs (AMD EPYC).", "r²SCAN+rVV10 single points in our DFT code, with a search for lower electronic states, 3 runs (96 to 192 atoms): 514 to 4,902 s each on 16 vCPUs (AMD EPYC, Intel Xeon).", "r²SCAN+rVV10 relaxations and elastic bands of the clean wall in the defect's cell, in our DFT code, with starts or steps proposed by the learned potential PET-MAD (192 atoms): 2,527 s on 32 vCPUs (AMD EPYC).", "r²SCAN+rVV10 relaxations of the defect with the wall at one place, in our DFT code, with starts or steps proposed by the learned potential PET-MAD, 8 runs (192 atoms): 529 to 4,536 s each on 16 vCPUs (Intel Xeon).", "r²SCAN+rVV10 relaxations in our DFT code, where the defect's forms at the wall's places differed, from each other's (192 atoms): 1,021 s on 16 vCPUs (Intel Xeon).", "a search by the learned potential PET-MAD for forms of the defect with one anion moved far, and r²SCAN+rVV10 relaxations in our DFT code of any low ones, 8 runs (192 atoms): 81 to 333 s each on 16 vCPUs (AMD EPYC, Intel Xeon).", "r²SCAN+rVV10 elastic bands of one step of the wall, in our DFT code, with starts or steps proposed by the learned potential PET-MAD, 5 runs (192 atoms): 1,214 to 5,431 s each on 16 vCPUs (AMD EPYC, Intel Xeon).", "r²SCAN relaxation of the unit cell in our DFT code, with starts or steps proposed by the learned potential PET-MAD, and its Berry phases (12 atoms): 61 s on 8 vCPUs (AMD EPYC).", "r²SCAN single points in our DFT code, with a search for lower electronic states, 2 runs (192 atoms): 1,567 to 3,894 s each on 16 vCPUs (AMD EPYC, Intel Xeon).", "PBEsol relaxation of the unit cell in our DFT code, with starts or steps proposed by the learned potential PET-MAD, and its Berry phases (12 atoms): 62 s on 8 vCPUs (AMD EPYC).", "PBEsol single points in our DFT code, with a search for lower electronic states, 2 runs (192 atoms): 370 to 674 s each on 16 vCPUs (Intel Xeon).", "LDA relaxation of the unit cell in our DFT code, with starts or steps proposed by the learned potential PET-MAD, and its Berry phases (12 atoms): 55 s on 8 vCPUs (AMD EPYC).", "LDA single points in our DFT code, with a search for lower electronic states, 2 runs (192 atoms): 613 to 1,052 s each on 16 vCPUs (Intel Xeon).", "HSE06 relaxation of the unit cell in our DFT code, with starts or steps proposed by the learned potential PET-MAD (12 atoms): 60 s on 8 vCPUs (AMD EPYC).", "HSE06 single points in our DFT code, with a search for lower electronic states, 2 runs (192 atoms): 3,895 to 13,042 s each on 32 vCPUs (AMD EPYC)."]}